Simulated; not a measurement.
{"formula": "MgMnSb2S4Br2", "space_group": "C2/m", "property": "magnetic ground state among collinear orders", "method": {"name": "r²SCAN+rVV10", "program": "dft", "known_error": "On insulators without a U in our tests, it told rightly whether a magnet has a net moment or is an antiferromagnet in 124 of 135, missed measured ordered moments by 0.4 μB on average, and gave an order to 9 of 22 that really have none. Its competing phases and elements may have used any of our builds. Put on one zero, their energies agreed within 0.13 meV per atom in nine of ten, but about one magnetic run in fifty ended in another state."}, "notes": ["The moments are spins alone, and a site's is that within a sphere whose radius is about 0.4 of its atom's shortest bond.", "The values with spin–orbit coupling rest on a further run, with no atom moved and the spins started along c. All the others leave it out.", "Without a U, the gap in r²SCAN+rVV10 of a compound with moments on an open d shell can be several times too narrow."], "caution": "Some of these results are doubtful; see the notes after them.", "structure": {"cell": {"a": 12.587, "b": 3.834, "c": 9.543, "beta": 91.45}, "sites": [["Mg", "2a", 0, 0, 0], ["Mn", "2c", 0, 0, 0.5], ["Sb", "4i", 0.2906, 0, 0.6907], ["S", "4i", 0.0738, 0, 0.2592], ["S", "4i", 0.3609, 0, 0.4495], ["Br", "4i", 0.3668, 0, 0.0669]], "relaxed_in": "r²SCAN+rVV10", "starting_structure": "a calculated one from the Open Quantum Materials Database"}, "values": {"magnetic_order": "antiferromagnetic", "kind_of_order_is_decided_in_this_method": true, "net_moment_μB_per_formula_unit": 0.0, "site_moments_μB": {"Mn": [4.3, -4.3]}, "with_spin_orbit": {"sizes_of_spin_moments_μB": {"Mn": 4.29}}, "without_it_on_the_same_k_points": {"sizes_of_spin_moments_μB": {"Mn": 4.3}}, "list_of_orders": [{"order": "the ground state's order (spins opposed in none of the Mn–Mn pairs at 3.83 Å, all at 6.58 Å and none at 9.56 Å)", "energy_meV_per_magnetic_atom": -15.2}, {"order": "spins opposed in none of the Mn–Mn pairs at 3.83 Å, all at 6.58 Å and all at 9.56 Å", "energy_meV_per_magnetic_atom": -14.8}, {"order": "spins opposed in all of the Mn–Mn pairs at 3.83 Å, half at 6.58 Å and all at 9.56 Å", "energy_meV_per_magnetic_atom": -12.3}, {"order": "spins opposed in all of the Mn–Mn pairs at 3.83 Å, half at 6.58 Å and none at 9.56 Å", "energy_meV_per_magnetic_atom": -12.3}, {"order": "parallel spins", "energy_meV_per_magnetic_atom": 0}]}, "ground_state": {"method": "r²SCAN+rVV10", "program": "dft", "energy_above_hull_meV_per_atom": 0}, "notes_on_the_results": {"notes": ["By their coarse meshes of k-points, the list's energies can be several meV off.", "Spins are parallel out to 3.83 Å, and opposed in all of the Mn–Mn pairs at 6.58 Å and in none at 7.67 Å. The spins form alternating (100) layers, 6.3 Å apart.", "This is the lowest state found from six collinear starts. The list's distances and energies, per Mn, are from rougher runs with fewer k-points, on the structure relaxed from parallel spins. With the two compared states relaxed and with the full k-points, this state lies 13.1 meV per Mn below parallel spins. The list leaves out further states, from −0.4 up.", "By our own fit to the orders' energies, the Mn–Mn pairs at 3.83 Å favour opposed spins, yet this order has them parallel. So a non-collinear order, which this search leaves out, may be lower."]}}